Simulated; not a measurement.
{"formula": "Sc4SnC2As", "space_group": "P-6m2", "property": "optical response and colour of a metal", "method": {"name": "r²SCAN", "program": "dft", "known_error": "In our tests on 21 metals, its reflectance near 633 nm missed the measured one by 4 percentage points in the median, but by 19 to 28 in copper, TiN and AuAl₂, and in an earlier test by 38 in VN."}, "notes": ["The spectrum is that of independent particles, without local fields or spin–orbit coupling. The free electrons' damping isn't calculated, but taken as 0.1 eV. The transitions between bands are smeared by 0.1 eV, and their lifetimes, which would smooth peaks and dips, are left out.", "The lowest plasmon is taken as the first energy at which ε₁ rises through zero with an ε₂ under 2, or under 5 if that zero is sharp. The strongest peak of energy loss can lie far higher. Over 8 eV ε₁ often grazes zero, so the plasmon can be many eV wide, and another zero could have counted. Its energy hasn't been tested against measurement."], "structure": {"cell": {"a": 3.388, "c": 13.919}, "sites": [["Sc", "2g", 0, 0, 0.3548], ["Sc", "2h", "1/3", "2/3", 0.1796], ["Sn", "1a", 0, 0, 0], ["C", "2i", "2/3", "1/3", 0.2649], ["As", "1d", "1/3", "2/3", 0.5]], "relaxed_in": "r²SCAN", "starting_structure": "a calculated one from the Open Quantum Materials Database"}, "values": {"unscreened_plasma_energy_of_free_electrons_eV": 4.88, "least_unscreened_plasma_energy_over_polarisations_eV": 0.24, "polarisation_of_plasmon_and_onset": "across c", "lowest_plasmon_eV": 14.51, "interband_onset_eV": null, "reflectance_percent": {"450 nm": 43, "550 nm": 57, "633 nm": 52, "650 nm": 51}, "permittivity_at_633_nm": {"ε1": 2.7, "ε2": 18}, "dip_in_reflectance": {"wavelength_nm": 690, "reflectance_percent": 50}, "interband_ε2": {"0.5 eV": 2.5, "0.75 eV": 2.5, "1 eV": 6.6, "1.25 eV": 13, "1.5 eV": 19, "2 eV": 18, "3 eV": 8.6, "5 eV": 7.9}, "colour_CIELAB": {"L*": 79, "a*": -7, "b*": 12, "C*": 14}, "sunlight_absorbed_by_an_opaque_piece_percent": 47, "daylight_through_a_10_nm_film_percent": 28, "width_of_hyperbolic_range_eV": 0.7, "absorption_of_a_small_sphere_in_water_um2_per_um3": {"400 to 700 nm": 20, "700 to 1350 nm": 6.1}, "mean_interband_ε2_from_800_to_2500_nm": 8.7}, "ground_state": {"method": "r²SCAN", "program": "dft", "energy_above_hull_meV_per_atom": 73, "magnetic_order": "none"}, "notes_on_the_results": {"notes": ["A reflectance is a flat surface's at normal incidence, and the colour is that of its mirror reflection in daylight. They and ε are means over polarisations. The film is free-standing, and the sunlight is AM1.5G. The sphere is far smaller than the wavelength, and a value for a range is a mean over photon energy. The dip is the lowest clear local minimum from 390 to 750 nm, and its place is only rough.", "The crystal is so anisotropic that the film is calculated from the whole tensor of ε, and not from its mean. The film's value is the daylight that passes through flat grains which are much wider than the wavelength, averaged over all their orientations, for unpolarised light that falls face on. A single crystal 10 nm thick would pass 26 to 30%, depending on its orientation. A film whose grains are far smaller than its thickness would pass 28%, by Bruggeman's effective medium. We haven't tested either model of the grains against a measured film, and grains of a size between them can give a value outside both.", "The free electrons' plasma energy is 4.88 eV (6.0 across c and 0.2 along c). The plasmon is given for light polarised across c, where the crystal conducts best. That polarisation's ε₁ first rises through zero at 1.21 eV, but with an ε₂ of 15 that is too damped to count as a plasmon. The lowest zero that is sharp, or has little loss, is the plasmon at 14.51 eV.", "Up to 8 eV, the mean ε₂ of the transitions between bands has local peaks of 19 at 1.5 eV and 12 at 4.2 eV. For light polarised across c, the ε₂ of the transitions between bands is already over 1 at 0.3 eV, the lowest energy that is looked at, so no onset is given. A clear window, in which it stays under 1 just above the plasmon, is looked for only where the plasmon lies under 5 eV.", "At 633 nm, by axis, ε is −2.8 + 20i across c and 14 + 13i along c. Depending on the polarisation, it reflects 57% across c and 42% along c, a contrast of 14 points by the unrounded values.", "Between 0.5 and 5 eV, a small sphere of it in water absorbs with its most prominent peak at 3.80 eV, where its cross-section for each volume is 35 μm² per μm³ and ε is 0.08 + 7.6i for the polarisation that absorbs most. By 5 eV that cross-section has risen further, to 58. The sphere's plasmon needs ε₁ near −3.5 and a small ε₂.", "From 0.3 eV, the lowest energy that is looked at, to 1.00 eV the crystal is hyperbolic: ε₁ is negative for one polarisation and positive for another, and in both larger in size than ε₂. The loss matters least at 0.66 eV, where ε is −62 + 14i across c and 20 + 4.2i along c. Its upper end is set by the negative ε₁, and just beyond it ε is −10 + 10i across c."]}, "run_times": {"this_property": ["r²SCAN single point with independent-particle optics (8 atoms, 676 k-points, 104 bands, k·p interpolation between the k-points): 99 s on 4 vCPUs (AMD EPYC)."]}}